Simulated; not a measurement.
{"formula": "Ba3Ga4Sn4", "space_group": "Immm", "property": "plasma frequency and Fermi velocity", "method": {"name": "r²SCAN", "program": "The DFT code and BoltzTraP2 26.3.1", "known_error": "In our tests on 28 metals, its plasma frequencies missed the measured ones by 13% in the median and were mostly too high, most of all in the magnets Fe and FeSn, at 1.7 and 2.6 times the measured."}, "notes": ["BoltzTraP2 interpolated the bands from 850 irreducible k-points. The sums over the Fermi surface are at 300 K, without spin–orbit coupling. The plasma frequency is Drude's, unscreened. All electrons are taken to have one mean free path λ, which isn't calculated. Correlations that make electrons heavier are left out."], "values": {"plasma_frequency_eV": 3.42, "rms_fermi_velocity_1e5_m_per_s": 6.4, "resistivity_times_mean_free_path_1e-16_ohm_m2": 31.0, "lowest_plasma_frequency_eV": 1.79, "highest_plasma_frequency_eV": 4.02, "resistivity_times_mean_free_path_along_best_axis_1e-16_ohm_m2": 22.8, "resistivity_times_mean_free_path_along_worst_axis_1e-16_ohm_m2": 78.3}, "structure": {"cell": {"a": 4.675, "b": 5.267, "c": 26.599}, "sites": [["Ba", "2a", 0, 0, 0], ["Ba", "4j", 0.5, 0, 0.1445], ["Ga", "4i", 0, 0, 0.4543], ["Ga", "4j", 0.5, 0, 0.302], ["Sn", "4i", 0, 0, 0.2474], ["Sn", "4j", 0.5, 0, 0.4033]], "relaxed_in": "r²SCAN", "starting_structure": "a calculated one from the Alexandria database"}, "ground_state": {"method": "r²SCAN", "program": "dft", "energy_above_hull_meV_per_atom": 59, "magnetic_order": "none"}, "notes_on_the_results": {"notes": ["The plasma frequency is 4.02 eV along b, 3.98 along a and 1.79 along c, with a root mean square of 3.42. On their own k-mesh, these sums have 0.33 states per eV and atom at the Fermi level.", "The resistivity times λ is 22.8 × 10⁻¹⁶ Ω m² along a, 24.9 along b and 78.3 along c, with a harmonic mean of 31.0."]}, "run_times": {"this_property": ["r²SCAN single point with band energies, 7 runs (11 atoms, 144 k-points): from 13 s (bands at 57 k-points) to 53 s (bands at 850 k-points) on 16 vCPUs (AMD EPYC), summing to 3.8 min.", "BoltzTraP2, band interpolation and Boltzmann transport, 4 runs (11 atoms, 5 bands): from 4 s (57 irreducible k-points) to 8 s (850 irreducible k-points) on 4 vCPUs (AMD EPYC), summing to 24 s.", "Together these used 62 vCPU-minutes."]}}